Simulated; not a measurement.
{"formula": "VGaSn", "space_group": "Pnma", "property": "altermagnetism and spin splitting", "method": {"name": "r²SCAN", "program": "dft", "known_error": "Its classing of a given order agreed with a second analysis for all 137 antiferromagnets in our tests, so it is as sure as the calculated order and structure."}, "notes": ["The values leave out spin–orbit coupling.", "The remaining notes are on the crystal's structure and ground state.", "r²SCAN puts grey tin, the reference for Sn, about 0.1 eV per atom too far below white tin, the metal (against the real difference in Mehl et al., arXiv:2010.07168). So a metal's formation energy can be about 0.1 eV too high for each Sn atom, as our fit to measured intermetallics also finds, with a wide scatter. That changes its energy above the hull only where elemental Sn is a competing phase.", "r²SCAN's large moments on V made several metals' volumes over 5% too large in our tests."], "caution": "The crystal's structure or ground state is in some doubt; see the notes after the results.", "structure": {"cell": {"a": 10.54, "b": 4.1, "c": 5.284}, "sites": [["V", "4c", 0.053, 0.25, 0.111], ["Ga", "4c", 0.0396, 0.25, 0.6191], ["Sn", "4c", 0.2829, 0.25, 0.3868]], "relaxed_in": "r²SCAN", "starting_structure": "a calculated one from the Alexandria database"}, "values": {"is_altermagnet": false, "largest_spin_moment_within_a_sphere_μB": 1.65}, "ground_state": {"method": "r²SCAN", "program": "dft", "energy_above_hull_meV_per_atom": 84, "magnetic_order": "antiferromagnetic"}, "notes_on_the_results": {"notes": ["In the calculated order, spins are opposed in all of the V–V pairs at 2.61 Å. The real crystal's pattern can be another.", "It isn't an altermagnet, since a translation takes one spin's atoms to the other's, which makes the two spins' bands the same at every k-point. None of the orders that were searched is one.", "The remaining notes are on the crystal's structure and ground state.", "Only some starts reach its moments, and DFT often gives such a metal moments that the real one lacks, so this one's may not be real."]}}